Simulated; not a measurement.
{"formula": "Sr2HfRuO6", "space_group": "Fm-3m", "property": "band gap", "method": {"name": "HSE06, without phonons or spin–orbit coupling", "program": "dft", "known_error": "In our one test on a magnet of a 4d or 5d metal HSE06's gap was about 2 eV wider than the measured one, and in 44 magnetic insulators of 3d metals it missed by 0.7 eV on average."}, "notes": ["The least direct gap is taken within one spin.", "HSE06's band edges were sought on its k-mesh, at points where the ground state's bands lie at or near their edges, and where its own levels pointed to a narrower gap. So a place that symmetry doesn't fix is usually taken from those bands, and is only rough.", "Coordinates of k are in the reciprocal axes of the conventional cell.", "The remaining notes are on the crystal's structure and ground state.", "Without a U, r²SCAN can turn an insulating oxide or halide with moments into a metal.", "The magnetic orders were compared without spin–orbit coupling, which is strong on Ru, and can change which is lowest.", "r²SCAN can give a metal moments that are too large, or that the real one lacks, and can choose the wrong order."], "caution": "Some of these results are doubtful; see the notes after them.", "structure": {"cell": {"a": 8.035}, "sites": [["Sr", "8c", 0.25, 0.25, 0.25], ["Hf", "4a", 0, 0, 0], ["Ru", "4b", 0.5, 0.5, 0.5], ["O", "24e", 0.2546, 0, 0]], "relaxed_in": "r²SCAN", "starting_structure": "a calculated one from the Alexandria database"}, "values": {"band_gap_eV": 0.87, "gap_type": "indirect", "valence_top_at": "W", "conduction_bottom_at": "Γ", "least_direct_gap_eV": 1.74, "least_direct_gap_at": "near k = (0.6, 0.2, 0.2)"}, "ground_state": {"method": "r²SCAN", "program": "dft", "energy_above_hull_meV_per_atom": 16, "band_gap_eV": 0.0, "band_gap_with_spin_orbit_eV": 0.0, "magnetic_order": "ferromagnetic"}, "notes_on_the_results": {"notes": ["Both edges belong to the minority spin.", "HSE06's state is the lower of two that were found with the d or f orbitals filled differently, by 29 meV per atom.", "HSE06 can hold up moments and open a false gap in a compound of a 4d or 5d metal that is really a metal, as many ruthenates and molybdates are.", "The structure was relaxed as a metal's, since r²SCAN leaves it no gap.", "The remaining notes are on the crystal's structure and ground state.", "The Ru ions lie on a symmetry axis and, by a rough count from the net moment, may have their d level partly filled. Uniform strains that split it led to no clearly lower state, but no run started from a Jahn–Teller distortion that alternates from ion to ion. So r²SCAN could have missed a gap that needs such a distortion, or an order of the orbitals or charges."]}, "run_times": {"this_property": ["HSE06 single point with band energies (10 atoms, 5×5×5 k-mesh, bands at 5 k-points, spin-polarised): 1.8 min on 16 vCPUs (AMD EPYC).", "PBEsol+U single point, 3 runs (10 atoms, 3×3×3 k-mesh, spin-polarised): 4 to 7 s each on 4 vCPUs (AMD EPYC), summing to 18 s.", "PBEsol+U search for the lowest filling of the orbitals (10 atoms, 3×3×3 k-mesh, spin-polarised, light settings): 64 s on 4 vCPUs (AMD EPYC).", "PBEsol+U single point (10 atoms, 3×3×3 k-mesh, spin-polarised): 7 s on 4 vCPUs (AMD EPYC).", "HSE06 single point with band energies (10 atoms, 5×5×5 k-mesh, bands at 5 k-points, spin-polarised): 43 s on 16 vCPUs (AMD EPYC).", "Together these used 45 vCPU-minutes."]}}